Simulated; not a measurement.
{"formula": "Ca6Cr2N6H", "space_group": "R-3", "property": "electric field gradients and quadrupole couplings", "method": {"name": "r²SCAN", "program": "dft", "known_error": "In our tests on 74 crystals, none a known magnet or with a U, 83 quadrupole couplings lay typically 10% from the measured ones, but small ones can be far off, and in four salts with nearly degenerate d orbitals Fe's Mössbauer splittings were mostly 1.6 to 3 times too large."}, "notes": ["The gradients are for atoms at rest. Vzz is the tensor's principal value of largest size. A coupling is the size of eQVzz/h, for the isotope's tabulated quadrupole moment Q (Stone, IAEA, INDC(NDS)-0833, 2021).", "Our tests had no ²H, and no ¹⁴N in a molecule. Where water or a CH₃, NH₃ or NH₄ group turns, a measured coupling is an average, and can be far smaller.", "The remaining notes are on the crystal's structure and ground state.", "r²SCAN can choose the wrong magnetic order, or give one to a crystal that really has none."], "caution": "The crystal's structure or ground state is in some doubt; see the notes after the results.", "values": {"sites": {"Ca": {"Vzz_1e21_V_per_m2": 4.37, "asymmetry": 0.44, "isotope": "43Ca", "quadrupole_coupling_size_MHz": 4.31, "highest_NQR_line_MHz": 0.905}, "Cr": {"Vzz_1e21_V_per_m2": 2.85, "asymmetry": 0.08, "isotope": "53Cr", "quadrupole_coupling_size_MHz": 10.3, "highest_NQR_line_MHz": 5.17}, "N": {"Vzz_1e21_V_per_m2": 1.32, "asymmetry": 0.3, "isotope": "14N", "quadrupole_coupling_size_MHz": 0.653, "highest_NQR_line_MHz": 0.54}, "H": {"Vzz_1e21_V_per_m2": -0.033, "asymmetry": 0.38, "isotope": "2H", "quadrupole_coupling_size_MHz": 0.0023, "highest_NQR_line_MHz": 0.002}}}, "structure": {"cell": {"a": 8.964, "c": 9.18}, "sites": [["Ca", "18f", 0.0541, 0.2688, 0.1586], ["Cr", "6c", 0, 0, 0.3762], ["N", "18f", 0.0444, 0.2104, 0.6813], ["H", "3a", 0, 0, 0]], "relaxed_in": "r²SCAN", "starting_structure": "a calculated one from the Materials Project"}, "ground_state": {"method": "r²SCAN", "program": "dft", "energy_above_hull_meV_per_atom": 0, "magnetic_order": "antiferromagnetic", "kind_of_order_is_decided_in_this_method": false}, "notes_on_the_results": {"notes": ["By Löwdin's projections, N's p orbital along the axis of Vzz holds 1.39 electrons, and the two across it 1.41 each on average. These counts move charge from anions to cations, so they compare only between sites with like neighbours, and to about 0.03 electron. In our tests an imbalance of under 0.2 electron followed the gradient poorly.", "The gradients are those of the magnetic state, whose order, uneven filling of the orbitals or slight distortion can give a site a gradient or an asymmetry that the structure's symmetry forbids. Where it makes a site's atoms differ, the largest is given. Vzz runs from −0.72 to +1.32 at N, from −3.08 to +4.37 at Ca and from −1.28 to +2.85 at Cr. An NQR line leaves out the hyperfine field of that order, which would split it.", "The remaining notes are on the crystal's structure and ground state.", "The magnetic order is undecided, since the states that were compared may fill their orbitals differently.", "In its magnetic order, a distortion shifts atoms by up to 0.04 Å, which is averaged out in the structure that is given.", "Calculated moments can open a gap as narrow as this crystal's in one that is really a metal, as r²SCAN's do in TaSe₂, though a real gap may also be wider."]}, "run_times": {"this_property": ["r²SCAN single point with electric field gradients (60 atoms, 256 k-points, spin-polarised): 11 min on 32 vCPUs (AMD EPYC).", "r²SCAN single point (60 atoms, 256 k-points, spin-polarised): 13 min on 32 vCPUs (AMD EPYC).", "Together these used 13 vCPU-hours."]}}